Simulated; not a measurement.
{"formula": "CaMg3Ge2", "space_group": "C2/m", "property": "optical response and colour of a metal", "method": {"name": "r²SCAN", "program": "dft", "known_error": "In our tests on 21 metals, its reflectance near 633 nm missed the measured one by 4 percentage points in the median, but by 19 to 28 in copper, TiN and AuAl₂, and in an earlier test by 38 in VN."}, "notes": ["The spectrum is that of independent particles, without local fields or spin–orbit coupling. The free electrons' damping isn't calculated, but taken as 0.1 eV. The transitions between bands are smeared by 0.1 eV, and their lifetimes, which would smooth peaks and dips, are left out.", "A reflectance is a flat surface's at normal incidence, and the colour is that of its mirror reflection in daylight. They and ε are means over polarisations. The film is free-standing and has that mean ε, and the sunlight is AM1.5G. The sphere is far smaller than the wavelength, and a value for a range is a mean over photon energy.", "The lowest plasmon is taken as the first energy at which ε₁ rises through zero with an ε₂ under 2, or under 5 if that zero is sharp. The strongest peak of energy loss can lie far higher. Over 8 eV ε₁ often grazes zero, so the plasmon can be many eV wide, and another zero could have counted. Its energy hasn't been tested against measurement."], "values": {"unscreened_plasma_energy_of_free_electrons_eV": 2.04, "least_unscreened_plasma_energy_over_polarisations_eV": 1.61, "polarisation_of_plasmon_and_onset": "in the direction in which the crystal conducts best", "lowest_plasmon_eV": 12.97, "interband_onset_eV": null, "reflectance_percent": {"450 nm": 55, "550 nm": 56, "633 nm": 53, "650 nm": 53}, "permittivity_at_633_nm": {"ε1": 12, "ε2": 24}, "interband_ε2": {"0.5 eV": 18, "0.75 eV": 21, "1 eV": 14, "1.25 eV": 15, "1.5 eV": 23, "2 eV": 25, "3 eV": 19, "5 eV": 5.3}, "colour_CIELAB": {"L*": 79, "a*": -2, "b*": 0, "C*": 2}, "sunlight_absorbed_by_an_opaque_piece_percent": 48, "daylight_through_a_10_nm_film_percent": 16, "width_of_hyperbolic_range_eV": 0.0, "absorption_of_a_small_sphere_in_water_um2_per_um3": {"400 to 700 nm": 10, "700 to 1350 nm": 3.1}, "mean_interband_ε2_from_800_to_2500_nm": 18}, "structure": {"cell": {"a": 17.055, "b": 4.33, "c": 8.373, "beta": 119.51}, "sites": [["Ca", "4i", 0.1375, 0, 0.1993], ["Mg", "4i", 0.043, 0, 0.7085], ["Mg", "4i", 0.3195, 0, 0.0888], ["Mg", "4i", 0.3925, 0, 0.4897], ["Ge", "4i", 0.2093, 0, 0.7181], ["Ge", "4i", 0.4931, 0, 0.1469]], "relaxed_in": "r²SCAN", "starting_structure": "a calculated one from the Alexandria database"}, "ground_state": {"method": "r²SCAN", "program": "dft", "energy_above_hull_meV_per_atom": 122, "magnetic_order": "none"}, "notes_on_the_results": {"notes": ["The free electrons' plasma energy is 2.04 eV (2.6 at 4° from c, 1.7 nearly perpendicular to the bc plane and 1.6 along b). The plasmon is given for light polarised in the direction in which the crystal conducts best. That polarisation's ε₁ first rises through zero at 0.40 eV, but with an ε₂ of 40 that is too damped to count as a plasmon. The lowest zero that is sharp, or has little loss, is the plasmon at 12.97 eV.", "Up to 8 eV, the mean ε₂ of the transitions between bands has local peaks of 21 at 0.7 eV and 27 at 2.3 eV. For light polarised in the direction in which the crystal conducts best, the ε₂ of the transitions between bands is already over 1 at 0.3 eV, the lowest energy that is looked at, so no onset is given. A clear window, in which it stays under 1 just above the plasmon, is looked for only where the plasmon lies under 5 eV.", "At 633 nm, depending on the polarisation, the reflectance runs from 49 to 56%, a contrast of 7 points.", "The absorption of a small sphere of it in water has no strong, clear peak between 0.5 and 5 eV, but rises to 93 μm² per μm³ by 5 eV. The sphere's plasmon needs ε₁ near −3.5 and a small ε₂.", "From 2.17 eV to 3.09 eV, ε₁ is negative for one polarisation and positive for another, and that is the widest of several such stretches. But to count as hyperbolic it has to be larger in size than ε₂ in both, and no such range is 0.05 eV wide. Within that stretch it comes nearest at 2.43 eV, where ε is −6.2 + 27i nearly perpendicular to the ab plane and 6.5 + 29i along b."]}, "run_times": {"this_property": ["r²SCAN single point with independent-particle optics (12 atoms, 240 k-points, 155 bands, k·p interpolation between the k-points): 82 s on 16 vCPUs (Intel Xeon)."]}}